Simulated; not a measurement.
{"formula": "MgCr2O4", "space_group": "Fd-3m", "property": "band gap", "method": {"name": "HSE06, without phonons or spin–orbit coupling", "program": "dft", "known_error": "In our tests on 44 magnetic insulators of 3d metals, HSE06 missed the measured gap, mostly an edge of absorption, by 0.7 eV on average, and was usually too wide."}, "notes": ["Whether the gap is direct is judged in the zone of the magnetic cell, which is twice as large as the crystal's primitive cell and folds its bands.", "Excitations within a partly filled d shell can absorb light far below this gap.", "The remaining notes are on the crystal's structure and ground state.", "r²SCAN+U can choose the wrong magnetic order, or give one to a crystal that really has none."], "caution": "The crystal's structure or ground state is in some doubt; see the notes after the results.", "values": {"band_gap_eV": 4.74, "gap_type": "direct", "least_direct_gap_eV": 4.74, "sizes_of_the_largest_moments_within_atomic_spheres_μB": {"Cr": 2.47}}, "measured": ["Measured on MgCr2O4 (Fd-3m): band gap 3.1 eV (nanostructure).", "Measured on MgCr2O4 (Fd-3m): band gap 2.98 eV (nanostructure).", "Measured on MgCr2O4 (Fd-3m): optical gap 1.95 eV (nanostructure, diffuse reflectance).", "Measured: ordered moment 2.63 μB (for Cr, 4.2 K).", "Measured: ordered moment 2.2 μB (spinel, for Cr)."], "structure": {"origin_choice": 2, "cell": {"a": 8.346}, "sites": [["Mg", "8a", 0.125, 0.125, 0.125], ["Cr", "16d", 0.5, 0.5, 0.5], ["O", "32e", 0.261, 0.261, 0.261]], "relaxed_in": "r²SCAN+U (U = 1 eV on Cr)", "starting_structure": "a measured one from the Crystallography Open Database"}, "ground_state": {"method": "r²SCAN+U", "program": "dft", "energy_above_hull_meV_per_atom": 0, "band_gap_eV": 3.25, "magnetic_order": "antiferromagnetic"}, "notes_on_the_results": {"notes": ["The remaining notes are on the crystal's structure and ground state.", "In its magnetic order, a distortion strains the crystal by up to 0.3% and shifts atoms by up to 0.01 Å, which is averaged out in the structure that is given."]}, "run_times": {"this_property": ["HSE06 single point (28 atoms, 32 k-points, spin-polarised): 1.9 min on 16 vCPUs (AMD EPYC)."]}}